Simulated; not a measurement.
{"series": "A free film of polar orthorhombic (Pca2₁) Hf0.5Zr0.5O2 with (111) faces, 5 layers of cations thick, at its crystal's own lattice, with n × (HCl taken up) on each face of the cell", "what_changes": "the number n", "about": "These values are gathered from the members' own records, and the series may have further members that aren't given here. A pair of members is compared in the methods that have both. The methods disagree on it if two put it in opposite orders, each by more than any stated margin, and it's otherwise too close to tell if one is within that margin. Signs are counted likewise. A percentage is null where the mean size is within the margin. Agreement between methods doesn't show that they're right.", "quantities": [{"quantity": "the film's energy over the compound's usual crystal, against free HCl at 0 K, in meV per cation", "methods_and_checks": ["Single points, in VASP unless another code is named, on r²SCAN+rVV10 structures that the learned potential PET-MAD searched, at 0 K with static nuclei. One-shot HSE06 is HSE06's energy and levels on r²SCAN+rVV10's orbitals, without self-consistency. It hasn't been checked against measurements. A search with twice the effort, from another seed, found a lower form, by over 0.02 J/m², in 3 of 34 films with an ending or moved ions that keep their phase. The largest gain was 0.09 J/m², or 8% of their mean surface energy. The records give the forms so found, but a film with no such start may have missed as much."], "members": [{"member": "n = 1", "note": "Its faces have over 11 μC/cm² of uncancelled charge.", "r²SCAN+rVV10": 310.5, "r²SCAN": 273.4, "PBEsol": 260.2, "LDA": 278.6, "one-shot HSE06": 260.3}, {"member": "n = 3", "note": "Its faces have over 11 μC/cm² of uncancelled charge.", "r²SCAN+rVV10": 40.8, "r²SCAN": 48.6, "PBEsol": 38.4, "LDA": -24.0, "one-shot HSE06": 70.4}], "agreement": {"margin": 3.0, "all methods": {"on_each_member's_sign": {"agree": 1, "disagree": 1}, "on_each_pair's_order": {"agree": 1, "disagree": 0}}, "r²SCAN against r²SCAN+rVV10": {"on_each_member's_sign": {"agree": 2, "disagree": 0}, "on_each_pair's_order": {"agree": 1, "disagree": 0}, "mean_difference": -14.7, "mean_absolute_difference_as_percent_of_the_mean_size": 12.8, "mean_absolute_difference_in_changes_between_members_as_percent_of_their_mean_size": 16.6}, "PBEsol against r²SCAN+rVV10": {"on_each_member's_sign": {"agree": 2, "disagree": 0}, "on_each_pair's_order": {"agree": 1, "disagree": 0}, "mean_difference": -26.4, "mean_absolute_difference_as_percent_of_the_mean_size": 15.0, "mean_absolute_difference_in_changes_between_members_as_percent_of_their_mean_size": 17.8}, "LDA against r²SCAN+rVV10": {"on_each_member's_sign": {"agree": 1, "disagree": 1}, "on_each_pair's_order": {"agree": 1, "disagree": 0}, "mean_difference": -48.3, "mean_absolute_difference_as_percent_of_the_mean_size": 27.5, "mean_absolute_difference_in_changes_between_members_as_percent_of_their_mean_size": 12.2}, "one-shot HSE06 against r²SCAN+rVV10": {"on_each_member's_sign": {"agree": 2, "disagree": 0}, "on_each_pair's_order": {"agree": 1, "disagree": 0}, "mean_difference": -10.3, "mean_absolute_difference_as_percent_of_the_mean_size": 22.7, "mean_absolute_difference_in_changes_between_members_as_percent_of_their_mean_size": 29.6}}}, {"quantity": "the film's gap, in eV", "methods_and_checks": ["Single points, in VASP unless another code is named, on r²SCAN+rVV10 structures that the learned potential PET-MAD searched, at 0 K with static nuclei. One-shot HSE06 is HSE06's energy and levels on r²SCAN+rVV10's orbitals, without self-consistency. The crystals' ionisation energies in HSE06, one-shot or self-consistent, against 9 from photoemission on oxides and GaN: 7% off on average (our mark is 10%), and 3 are too large in size; the changes between them are 71% off (mark 50%), and 24 of 27 go the right way. This missed our marks. A search with twice the effort, from another seed, found a lower form, by over 0.02 J/m², in 3 of 34 films with an ending or moved ions that keep their phase. The largest gain was 0.09 J/m², or 8% of their mean surface energy. The records give the forms so found, but a film with no such start may have missed as much. With hydrogen on the faces, the levels depend on which of several nearly tied arrangements is lowest. In 33 of our first 94 watered films with several forms, those within 0.1 eV of each other differed by over 0.5 eV in the vacuum's step, and by up to 1.9 eV, or 30% of an ionisation energy. One-shot gaps are wider than self-consistent ones by 10% in TiO2, 32% in CeO2, and within 5% of them in our other compounds that had both."], "members": [{"member": "n = 1", "note": "Its faces have over 11 μC/cm² of uncancelled charge.", "r²SCAN+rVV10": 2.95, "one-shot HSE06": 4.12}, {"member": "n = 3", "note": "Its faces have over 11 μC/cm² of uncancelled charge.", "r²SCAN+rVV10": 2.24, "one-shot HSE06": 3.39}], "agreement": {"margin": 0.05, "one-shot HSE06 against r²SCAN+rVV10": {"on_each_member's_sign": {"agree": 2, "disagree": 0}, "on_each_pair's_order": {"agree": 1, "disagree": 0}, "mean_difference": 1.16, "mean_absolute_difference_as_percent_of_the_mean_size": 44.7, "mean_absolute_difference_in_changes_between_members_as_percent_of_their_mean_size": 2.8}}}, {"quantity": "the energy of the change from the bare film, against free HCl at 0 K, in eV for each (HCl taken up)", "methods_and_checks": ["Single points, in VASP unless another code is named, on r²SCAN+rVV10 structures that the learned potential PET-MAD searched, at 0 K with static nuclei. One-shot HSE06 is HSE06's energy and levels on r²SCAN+rVV10's orbitals, without self-consistency. It hasn't been checked against measurements. A search with twice the effort, from another seed, found a lower form, by over 0.02 J/m², in 3 of 34 films with an ending or moved ions that keep their phase. The largest gain was 0.09 J/m², or 8% of their mean surface energy. The records give the forms so found, but a film with no such start may have missed as much."], "members": [{"member": "n = 1", "note": "Its faces have over 11 μC/cm² of uncancelled charge.", "r²SCAN+rVV10": -1.991, "r²SCAN": -1.817, "PBEsol": -1.775, "LDA": -2.152, "one-shot HSE06": -1.728}, {"member": "n = 3", "note": "Its faces have over 11 μC/cm² of uncancelled charge.", "r²SCAN+rVV10": -1.563, "r²SCAN": -1.355, "PBEsol": -1.331, "LDA": -1.726, "one-shot HSE06": -1.209}], "agreement": {"margin": 0.03, "all methods": {"on_each_member's_sign": {"agree": 2, "disagree": 0}, "on_each_pair's_order": {"agree": 1, "disagree": 0}}, "r²SCAN against r²SCAN+rVV10": {"on_each_member's_sign": {"agree": 2, "disagree": 0}, "on_each_pair's_order": {"agree": 1, "disagree": 0}, "mean_difference": 0.191, "mean_absolute_difference_as_percent_of_the_mean_size": 10.7, "mean_absolute_difference_in_changes_between_members_as_percent_of_their_mean_size": 7.9}, "PBEsol against r²SCAN+rVV10": {"on_each_member's_sign": {"agree": 2, "disagree": 0}, "on_each_pair's_order": {"agree": 1, "disagree": 0}, "mean_difference": 0.224, "mean_absolute_difference_as_percent_of_the_mean_size": 12.6, "mean_absolute_difference_in_changes_between_members_as_percent_of_their_mean_size": 3.7}, "LDA against r²SCAN+rVV10": {"on_each_member's_sign": {"agree": 2, "disagree": 0}, "on_each_pair's_order": {"agree": 1, "disagree": 0}, "mean_difference": -0.162, "mean_absolute_difference_as_percent_of_the_mean_size": 9.1, "mean_absolute_difference_in_changes_between_members_as_percent_of_their_mean_size": 0.5}, "one-shot HSE06 against r²SCAN+rVV10": {"on_each_member's_sign": {"agree": 2, "disagree": 0}, "on_each_pair's_order": {"agree": 1, "disagree": 0}, "mean_difference": 0.308, "mean_absolute_difference_as_percent_of_the_mean_size": 17.4, "mean_absolute_difference_in_changes_between_members_as_percent_of_their_mean_size": 21.3}}}, {"quantity": "the vacuum's level beside the polarisation's negative face, over that beside its positive one, in eV", "methods_and_checks": ["Single points, in VASP unless another code is named, on r²SCAN+rVV10 structures that the learned potential PET-MAD searched, at 0 K with static nuclei. One-shot HSE06 is HSE06's energy and levels on r²SCAN+rVV10's orbitals, without self-consistency. It hasn't been checked against measurements. A search with twice the effort, from another seed, found a lower form, by over 0.02 J/m², in 3 of 34 films with an ending or moved ions that keep their phase. The largest gain was 0.09 J/m², or 8% of their mean surface energy. The records give the forms so found, but a film with no such start may have missed as much. With hydrogen on the faces, the levels depend on which of several nearly tied arrangements is lowest. In 33 of our first 94 watered films with several forms, those within 0.1 eV of each other differed by over 0.5 eV in the vacuum's step, and by up to 1.9 eV, or 30% of an ionisation energy."], "members": [{"member": "n = 1", "note": "Its faces have over 11 μC/cm² of uncancelled charge.", "r²SCAN+rVV10": 1.6, "r²SCAN": 1.6, "PBEsol": 1.44, "LDA": 1.45}, {"member": "n = 3", "note": "Its faces have over 11 μC/cm² of uncancelled charge.", "r²SCAN+rVV10": 1.57, "r²SCAN": 1.57, "PBEsol": 1.42, "LDA": 1.43}], "agreement": {"margin": 0.05, "all methods": {"on_each_member's_sign": {"agree": 2, "disagree": 0}, "on_each_pair's_order": {"agree": 0, "disagree": 0, "too_close_to_tell": 1}}, "r²SCAN against r²SCAN+rVV10": {"on_each_member's_sign": {"agree": 2, "disagree": 0}, "on_each_pair's_order": {"agree": 0, "disagree": 0, "too_close_to_tell": 1}, "mean_difference": 0.0, "mean_absolute_difference_as_percent_of_the_mean_size": 0.0, "mean_absolute_difference_in_changes_between_members_as_percent_of_their_mean_size": null}, "PBEsol against r²SCAN+rVV10": {"on_each_member's_sign": {"agree": 2, "disagree": 0}, "on_each_pair's_order": {"agree": 0, "disagree": 0, "too_close_to_tell": 1}, "mean_difference": -0.155, "mean_absolute_difference_as_percent_of_the_mean_size": 9.8, "mean_absolute_difference_in_changes_between_members_as_percent_of_their_mean_size": null}, "LDA against r²SCAN+rVV10": {"on_each_member's_sign": {"agree": 2, "disagree": 0}, "on_each_pair's_order": {"agree": 0, "disagree": 0, "too_close_to_tell": 1}, "mean_difference": -0.145, "mean_absolute_difference_as_percent_of_the_mean_size": 9.1, "mean_absolute_difference_in_changes_between_members_as_percent_of_their_mean_size": null}}}, {"quantity": "the polar shift in the film's middle, as a percentage of the crystal's", "methods_and_checks": ["Single points, in VASP unless another code is named, on r²SCAN+rVV10 structures that the learned potential PET-MAD searched, at 0 K with static nuclei. One-shot HSE06 is HSE06's energy and levels on r²SCAN+rVV10's orbitals, without self-consistency. It hasn't been checked against measurements. A search with twice the effort, from another seed, found a lower form, by over 0.02 J/m², in 3 of 34 films with an ending or moved ions that keep their phase. The largest gain was 0.09 J/m², or 8% of their mean surface energy. The records give the forms so found, but a film with no such start may have missed as much. With hydrogen on the faces, the levels depend on which of several nearly tied arrangements is lowest. In 33 of our first 94 watered films with several forms, those within 0.1 eV of each other differed by over 0.5 eV in the vacuum's step, and by up to 1.9 eV, or 30% of an ionisation energy."], "members": [{"member": "n = 1", "note": "Its faces have over 11 μC/cm² of uncancelled charge.", "r²SCAN+rVV10": 71.0}, {"member": "n = 3", "note": "Its faces have over 11 μC/cm² of uncancelled charge.", "r²SCAN+rVV10": 75.0}]}]}